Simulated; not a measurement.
{"formula": "Ba3MnS5", "space_group": "I4/mcm", "property": "magnetocrystalline anisotropy and orbital moments", "method": {"name": "r²SCAN with spin–orbit coupling, in the projected form, by second variation", "program": "dft", "known_error": "Our tests hardly cover such a crystal, and so don't give its error. r²SCAN has no unique form for spins that can tilt. On 60 random magnets with small cells, in the DFT code but with older PAW data and coarser k-meshes, the spin–orbit part in its multicollinear form, which we trust less, differed from the projected form's by a median of 21%, and had the other sign for 6. In the projected form, second variation came within 10% of self-consistent runs for 56 of the 58 of those that had both."}, "notes": ["None of the insulators with first-row d³ or high-spin d⁵ ions that we set against measurement had a measured anisotropy over 0.3 meV per magnetic atom. Where the calculated one was larger, PBE and r²SCAN have differed by as much as a factor of two or three.", "The anisotropy is for 0 K, and includes the dipolar energy. We haven't tested the orbital moments against measurements.", "The remaining notes are on the crystal's structure and ground state.", "Without a U, the gap in r²SCAN+rVV10 of a compound with moments on an open d shell can be several times too narrow.", "r²SCAN+rVV10 can choose the wrong magnetic order, or give one to a crystal that really has none."], "structure": {"cell": {"a": 8.316, "c": 13.889}, "sites": [["Ba", "4a", 0, 0, 0.25], ["Ba", "8h", 0.1626, 0.6626, 0], ["Mn", "4b", 0, 0.5, 0.25], ["S", "4c", 0, 0, 0], ["S", "16l", 0.1412, 0.6412, 0.3505]], "relaxed_in": "r²SCAN+rVV10", "starting_structure": "a calculated one from the Open Quantum Materials Database"}, "values": {"anisotropy_constant_MJ_per_m3": -0.27, "anisotropy_energy_meV_per_magnetic_atom": -0.4, "easy_plane_at_right_angles_to": "c", "direction_is_clear_of_the_known_error": null, "orbital_moments_μB": {"spins along c": {"Mn": 0.009}, "spins along a": {"Mn": -0.002}}}, "ground_state": {"method": "r²SCAN+rVV10", "program": "dft", "energy_above_hull_meV_per_atom": 51, "magnetic_order": "antiferromagnetic"}, "notes_on_the_results": {"notes": ["In the calculated order, spins are opposed in all of the Mn–Mn pairs at 5.88 Å and in all at 6.94 Å. The real crystal's pattern can be another.", "These values may be far off, even in sign, since it is an insulator whose Mn has 3 of one spin's d orbitals, and none of the other's, over 80% full, but doesn't lie in an octahedron of anions.", "Spin–orbit coupling is added to the collinear state by second variation. In r²SCAN the spin moments within atomic spheres are Mn ±2.69 μB. Without spin–orbit coupling, and on a rough k-mesh, the gap is about 0.4 eV.", "The spins come out lying in the plane at right angles to c. Along c they cost 0.399 meV per magnetic atom more, so K = −0.266 MJ/m³.", "In meV per magnetic atom, the energy along a less that along c is made of −0.399 from spin–orbit coupling in second variation and +0.001 from the dipolar fields between the atoms (without a sample's shape). Half the change in each element's spin–orbit energy is Ba +0.139, Mn −0.495, S −0.043. That splits what two elements cause together equally between them, and would add up to the first part if second order were exact.", "Orbital moments are means over a site's atoms, projected on orthogonalised (Löwdin) atomic orbitals, in second variation, and positive where parallel to the atom's spin.", "The dipolar part is summed over the spin density of the run without spin–orbit coupling. It leaves out each atom's field on itself, taking an atom to be all the points that lie nearest to it. With touching spheres as the atoms, it would be −0.002 meV per magnetic atom, in place of +0.001.", "In its projected form, r²SCAN sees the spin density only along the direction that is being tested, so a tilt of the spins away from that direction has no exchange field.", "The finest k-mesh has 256 points, with a smearing of 0.05 eV. The directions are compared by their free energies at that smearing. The PAW data and the cutoff, of 528 eV, are the defaults of the DFT code."]}, "run_times": {"this_property": ["r²SCAN single point (18 atoms, 32 k-points, spin-polarised): 33 s on 4 vCPUs (Intel Xeon).", "NumPy and SciPy, dipolar sum over the spin density: 31 s on 4 vCPUs (Intel Xeon).", "r²SCAN single point with force-theorem magnetic anisotropy, continued from the converged state, 2 runs (18 atoms, 32 k-points, spin-polarised): 94 s and 4.4 min (256-point k-mesh for the non-self-consistent bands) on 4 vCPUs (Intel Xeon).", "Together these used 28 vCPU-minutes."]}}